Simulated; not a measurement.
{"material": "amorphous Ge₂Sc₂O₇ on 4H-SiC", "family": "amorphous insulators on GaN and silicon carbide", "design": {"channel": "4H-SiC", "host": "Ge", "guest": "Sc", "share": 0.5, "nitrogen": 0}, "what": "one periodic stack of amorphous Ge₂Sc₂O₇ and 4H-SiC(0001), with two interfaces", "formula": "Sc18C120Ge18H24O75Si120", "method": "Quenched from the melt with the learned potential PET-MAD, and partly relaxed in r²SCAN with the channel's inner planes held. The barriers use this stack's line-up, HSE06 edges for the channel, and dielectric-dependent PBE0 edges for the vibrating glass. The channel is two mirrored halves, whose backs are capped with hydrogen and face each other across a gap.", "check_against_measurements": {"summary": "Barriers for holes were compared with 18 photoemission values from three groups, mostly of simple oxides on GaN. A change of insulator within one group's values was 0.63 eV off, against 1.03 eV for predicting no change, but among the metal oxides alone it was hardly better than predicting no change. Barriers for electrons failed the same check (1.6 eV off, no better than no change), and oxynitrides, the interface's own dipole and the other properties are unchecked.", "properties": {"barrier for holes": {"bar": "missed, with an error in a change of 0.63 eV, where 0.5 was allowed and predicting no change gives 1.03", "least_change_taken_as_resolved": "0.65 eV"}}, "failed": {"barrier for electrons": "an error in a change of 1.63 eV, against a bar of 0.50 and 1.60 for predicting no change"}}, "known_limit": "Against 12 measured cases on GaN and SiC, ten of this method's conduction edges were within about 0.8 eV, as often high as low. MgO's was about 3 eV too low, and that of an oxide of Al and Ti 1.5 eV too high. So a change in the barrier for electrons between insulators was no better than predicting none.", "caveats": ["By our own rule, a cell is partly crystallised if its cations' strongest Bragg peak is over half a perfect crystal's. Glassy ones have 0.15 to 0.4 of it, and some lie between.", "The hybrid's gaps of these glasses can miss those of real films by about 2 eV either way. Silica's is 9.9 eV against a measured 8.9 (Afanas'ev and Stesmans, 2000), and MgO's barriers on GaN are 2.3 eV for holes and 0.1 for electrons, against a measured 1.2 and 2.8 (Supardan and colleagues, 2019)."], "quench_ps": 13.8, "partly_crystallised": false, "strongest_bragg_peak_of_the_cations": 0.259, "barriers_ev": {"electrons": 0.033, "holes": 2.821}, "r2scan_gap_at_one_k_point_ev": 2.541, "largest_force_left_ev_angstrom": 0.097, "structure_from_learned_potential": {"lattice_angstrom": [[9.228, 5.328, 0.0], [-9.228, 5.328, 0.0], [0.0, 0.0, 45.045]], "sites_fractional": [["Si", 0.9933, 0.4949, 0.61], ["Si", 0.1637, 0.8304, 0.609], ["Si", 0.9949, 0.9971, 0.6072], ["Si", 0.1615, 0.3315, 0.6079], ["Si", 0.3296, 0.6704, 0.6104], ["Si", 0.331, 0.1681, 0.6094], ["Si", 0.5017, 0.5021, 0.6077], ["Si", 0.6652, 0.8345, 0.6085], ["Si", 0.4972, 0.0019, 0.6093], ["Si", 0.6631, 0.3331, 0.6081], ["Si", 0.8321, 0.6705, 0.6077], ["Si", 0.8321, 0.1662, 0.608], ["C", 0.1623, 0.6638, 0.5953], ["C", 0.3295, 0.9998, 0.5951], ["C", 0.1637, 0.1652, 0.5946], ["C", 0.3317, 0.5023, 0.5961], ["C", 0.4978, 0.8341, 0.5957], ["C", 0.4973, 0.3329, 0.5941], ["C", 0.6661, 0.6691, 0.5939], ["C", 0.8302, 0.9994, 0.5937], ["C", 0.6651, 0.1672, 0.5948], ["C", 0.8301, 0.5016, 0.595], ["C", 0.9996, 0.833, 0.5944], ["C", 0.9972, 0.3327, 0.5939], ["Si", 0.1659, 0.6659, 0.5531], ["Si", 0.3326, 0.0, 0.553], ["Si", 0.1663, 0.1663, 0.5526], ["Si", 0.3329, 0.5009, 0.5532], ["Si", 0.4995, 0.8334, 0.5531], ["Si", 0.4994, 0.3329, 0.5525], ["Si", 0.6666, 0.6671, 0.5523], ["Si", 0.8326, 1.0, 0.5522], ["Si", 0.6663, 0.1667, 0.5527], ["Si", 0.8329, 0.5004, 0.5528], ["Si", 0.0002, 0.8331, 0.5524], ["Si", 0.9995, 0.3334, 0.5525], ["C", 0.1667, 0.5, 0.5386], ["C", 0.3333, 0.8333, 0.5386], ["C", 0.1667, 1.0, 0.5386], ["C", 0.3333, 0.3333, 0.5386], ["C", 0.5, 0.6667, 0.5386], ["C", 0.5, 0.1667, 0.5386], ["C", 0.6667, 0.5, 0.5386], ["C", 0.8333, 0.8333, 0.5386], ["C", 0.6667, 1.0, 0.5386], ["C", 0.8333, 0.3333, 0.5386], ["C", 0.0, 0.6667, 0.5386], ["C", 0.0, 0.1667, 0.5386], ["Si", 0.1667, 0.5, 0.4966], ["Si", 0.3333, 0.8333, 0.4966], ["Si", 0.1667, 1.0, 0.4966], ["Si", 0.3333, 0.3333, 0.4966], ["Si", 0.5, 0.6667, 0.4966], ["Si", 0.5, 0.1667, 0.4966], ["Si", 0.6667, 0.5, 0.4966], ["Si", 0.8333, 0.8333, 0.4966], ["Si", 0.6667, 1.0, 0.4966], ["Si", 0.8333, 0.3333, 0.4966], ["Si", 0.0, 0.6667, 0.4966], ["Si", 0.0, 0.1667, 0.4966], ["C", 0.1667, 0.6667, 0.4826], ["C", 0.3333, 0.0, 0.4826], ["C", 0.1667, 0.1667, 0.4826], ["C", 0.3333, 0.5, 0.4826], ["C", 0.5, 0.8333, 0.4826], ["C", 0.5, 0.3333, 0.4826], ["C", 0.6667, 0.6667, 0.4826], ["C", 0.8333, 0.0, 0.4826], ["C", 0.6667, 0.1667, 0.4826], ["C", 0.8333, 0.5, 0.4826], ["C", 0.0, 0.8333, 0.4826], ["C", 0.0, 0.3333, 0.4826], ["Si", 0.1667, 0.6667, 0.4407], ["Si", 0.3333, 0.0, 0.4407], ["Si", 0.1667, 0.1667, 0.4407], ["Si", 0.3333, 0.5, 0.4407], ["Si", 0.5, 0.8333, 0.4407], ["Si", 0.5, 0.3333, 0.4407], ["Si", 0.6667, 0.6667, 0.4407], ["Si", 0.8333, 0.0, 0.4407], ["Si", 0.6667, 0.1667, 0.4407], ["Si", 0.8333, 0.5, 0.4407], ["Si", 0.0, 0.8333, 0.4407], ["Si", 0.0, 0.3333, 0.4407], ["C", 1.0, 0.5, 0.4268], ["C", 0.1667, 0.8333, 0.4268], ["C", 0.0, 0.0, 0.4268], ["C", 0.1667, 0.3333, 0.4268], ["C", 0.3333, 0.6667, 0.4268], ["C", 0.3333, 0.1667, 0.4268], ["C", 0.5, 0.5, 0.4268], ["C", 0.6667, 0.8333, 0.4268], ["C", 0.5, 1.0, 0.4268], ["C", 0.6667, 0.3333, 0.4268], ["C", 0.8333, 0.6667, 0.4268], ["C", 0.8333, 0.1667, 0.4268], ["Si", 1.0, 0.5, 0.3848], ["Si", 0.1667, 0.8333, 0.3848], ["Si", 0.0, 0.0, 0.3848], ["Si", 0.1667, 0.3333, 0.3848], ["Si", 0.3333, 0.6667, 0.3848], ["Si", 0.3333, 0.1667, 0.3848], ["Si", 0.5, 0.5, 0.3848], ["Si", 0.6667, 0.8333, 0.3848], ["Si", 0.5, 1.0, 0.3848], ["Si", 0.6667, 0.3333, 0.3848], ["Si", 0.8333, 0.6667, 0.3848], ["Si", 0.8333, 0.1667, 0.3848], ["C", 0.1667, 0.6667, 0.3708], ["C", 0.3333, 0.0, 0.3708], ["C", 0.1667, 0.1667, 0.3708], ["C", 0.3333, 0.5, 0.3708], ["C", 0.5, 0.8333, 0.3708], ["C", 0.5, 0.3333, 0.3708], ["C", 0.6667, 0.6667, 0.3708], ["C", 0.8333, 0.0, 0.3708], ["C", 0.6667, 0.1667, 0.3708], ["C", 0.8333, 0.5, 0.3708], ["C", 0.0, 0.8333, 0.3708], ["C", 0.0, 0.3333, 0.3708], ["H", 0.1667, 0.6667, 0.347], ["H", 0.3333, 0.0, 0.347], ["H", 0.1667, 0.1667, 0.347], ["H", 0.3333, 0.5, 0.347], ["H", 0.5, 0.8333, 0.347], ["H", 0.5, 0.3333, 0.347], ["H", 0.6667, 0.6667, 0.347], ["H", 0.8333, 0.0, 0.347], ["H", 0.6667, 0.1667, 0.347], ["H", 0.8333, 0.5, 0.347], ["H", 0.0, 0.8333, 0.347], ["H", 0.0, 0.3333, 0.347], ["Si", 0.0079, 0.5063, 0.9988], ["Si", 0.1665, 0.8347, 0.0014], ["Si", 0.0009, 0.0006, 0.9987], ["Si", 0.1711, 0.3403, 0.0014], ["Si", 0.3357, 0.6727, 0.0012], ["Si", 0.336, 0.1703, 0.9995], ["Si", 0.4985, 0.5031, 0.0016], ["Si", 0.6687, 0.8305, 0.9997], ["Si", 0.5026, 0.0037, 0.9994], ["Si", 0.6696, 0.3351, 0.9997], ["Si", 0.8338, 0.6698, 0.9992], ["Si", 0.8418, 0.1692, 0.9988], ["C", 0.1686, 0.6697, 0.0151], ["C", 0.3355, 0.0034, 0.0137], ["C", 0.168, 0.1679, 0.0129], ["C", 0.3355, 0.5057, 0.0154], ["C", 0.5044, 0.8381, 0.0133], ["C", 0.5018, 0.3354, 0.0138], ["C", 0.6682, 0.6659, 0.0148], ["C", 0.8357, 0.0006, 0.0132], ["C", 0.672, 0.1688, 0.0129], ["C", 0.8371, 0.5031, 0.012], ["C", 0.9991, 0.8354, 0.0138], ["C", 0.0021, 0.3375, 0.0138], ["Si", 0.1667, 0.6666, 0.0563], ["Si", 0.3339, 0.0009, 0.0558], ["Si", 0.1667, 0.1663, 0.0555], ["Si", 0.3337, 0.5012, 0.0566], ["Si", 0.501, 0.8345, 0.0556], ["Si", 0.5002, 0.3334, 0.0559], ["Si", 0.6672, 0.6666, 0.0562], ["Si", 0.8338, 0.0001, 0.0554], ["Si", 0.6679, 0.1668, 0.0554], ["Si", 0.8341, 0.5006, 0.0552], ["Si", 0.9992, 0.8338, 0.0558], ["Si", 0.9999, 0.3342, 0.0557], ["C", 0.1667, 0.5, 0.0698], ["C", 0.3333, 0.8333, 0.0698], ["C", 0.1667, 1.0, 0.0698], ["C", 0.3333, 0.3333, 0.0698], ["C", 0.5, 0.6667, 0.0698], ["C", 0.5, 0.1667, 0.0698], ["C", 0.6667, 0.5, 0.0698], ["C", 0.8333, 0.8333, 0.0698], ["C", 0.6667, 1.0, 0.0698], ["C", 0.8333, 0.3333, 0.0698], ["C", 0.0, 0.6667, 0.0698], ["C", 0.0, 0.1667, 0.0698], ["Si", 0.1667, 0.5, 0.1118], ["Si", 0.3333, 0.8333, 0.1118], ["Si", 0.1667, 1.0, 0.1118], ["Si", 0.3333, 0.3333, 0.1118], ["Si", 0.5, 0.6667, 0.1118], ["Si", 0.5, 0.1667, 0.1118], ["Si", 0.6667, 0.5, 0.1118], ["Si", 0.8333, 0.8333, 0.1118], ["Si", 0.6667, 1.0, 0.1118], ["Si", 0.8333, 0.3333, 0.1118], ["Si", 0.0, 0.6667, 0.1118], ["Si", 0.0, 0.1667, 0.1118], ["C", 0.1667, 0.6667, 0.1258], ["C", 0.3333, 0.0, 0.1258], ["C", 0.1667, 0.1667, 0.1258], ["C", 0.3333, 0.5, 0.1258], ["C", 0.5, 0.8333, 0.1258], ["C", 0.5, 0.3333, 0.1258], ["C", 0.6667, 0.6667, 0.1258], ["C", 0.8333, 0.0, 0.1258], ["C", 0.6667, 0.1667, 0.1258], ["C", 0.8333, 0.5, 0.1258], ["C", 0.0, 0.8333, 0.1258], ["C", 0.0, 0.3333, 0.1258], ["Si", 0.1667, 0.6667, 0.1677], ["Si", 0.3333, 0.0, 0.1677], ["Si", 0.1667, 0.1667, 0.1677], ["Si", 0.3333, 0.5, 0.1677], ["Si", 0.5, 0.8333, 0.1677], ["Si", 0.5, 0.3333, 0.1677], ["Si", 0.6667, 0.6667, 0.1677], ["Si", 0.8333, 0.0, 0.1677], ["Si", 0.6667, 0.1667, 0.1677], ["Si", 0.8333, 0.5, 0.1677], ["Si", 0.0, 0.8333, 0.1677], ["Si", 0.0, 0.3333, 0.1677], ["C", 1.0, 0.5, 0.1815], ["C", 0.1667, 0.8333, 0.1815], ["C", 0.0, 0.0, 0.1815], ["C", 0.1667, 0.3333, 0.1815], ["C", 0.3333, 0.6667, 0.1815], ["C", 0.3333, 0.1667, 0.1815], ["C", 0.5, 0.5, 0.1815], ["C", 0.6667, 0.8333, 0.1815], ["C", 0.5, 1.0, 0.1815], ["C", 0.6667, 0.3333, 0.1815], ["C", 0.8333, 0.6667, 0.1815], ["C", 0.8333, 0.1667, 0.1815], ["Si", 1.0, 0.5, 0.2236], ["Si", 0.1667, 0.8333, 0.2236], ["Si", 0.0, 0.0, 0.2236], ["Si", 0.1667, 0.3333, 0.2236], ["Si", 0.3333, 0.6667, 0.2236], ["Si", 0.3333, 0.1667, 0.2236], ["Si", 0.5, 0.5, 0.2236], ["Si", 0.6667, 0.8333, 0.2236], ["Si", 0.5, 1.0, 0.2236], ["Si", 0.6667, 0.3333, 0.2236], ["Si", 0.8333, 0.6667, 0.2236], ["Si", 0.8333, 0.1667, 0.2236], ["C", 0.1667, 0.6667, 0.2376], ["C", 0.3333, 0.0, 0.2376], ["C", 0.1667, 0.1667, 0.2376], ["C", 0.3333, 0.5, 0.2376], ["C", 0.5, 0.8333, 0.2376], ["C", 0.5, 0.3333, 0.2376], ["C", 0.6667, 0.6667, 0.2376], ["C", 0.8333, 0.0, 0.2376], ["C", 0.6667, 0.1667, 0.2376], ["C", 0.8333, 0.5, 0.2376], ["C", 0.0, 0.8333, 0.2376], ["C", 0.0, 0.3333, 0.2376], ["H", 0.1667, 0.6667, 0.2613], ["H", 0.3333, 0.0, 0.2613], ["H", 0.1667, 0.1667, 0.2613], ["H", 0.3333, 0.5, 0.2613], ["H", 0.5, 0.8333, 0.2613], ["H", 0.5, 0.3333, 0.2613], ["H", 0.6667, 0.6667, 0.2613], ["H", 0.8333, 0.0, 0.2613], ["H", 0.6667, 0.1667, 0.2613], ["H", 0.8333, 0.5, 0.2613], ["H", 0.0, 0.8333, 0.2613], ["H", 0.0, 0.3333, 0.2613], ["O", 0.3521, 0.1807, 0.9619], ["O", 0.229, 0.5613, 0.8502], ["O", 0.469, 0.2577, 0.7891], ["Ge", 0.5942, 0.4419, 0.7882], ["Sc", 0.8152, 0.3123, 0.6715], ["Sc", 0.2463, 0.9454, 0.74], ["O", 0.8381, 0.4931, 0.6977], ["O", 0.0222, 0.5106, 0.7478], ["Ge", 0.3273, 0.6087, 0.8831], ["Ge", 0.7605, 0.1527, 0.8355], ["Sc", 0.997, 0.1499, 0.6709], ["O", 0.1518, 0.6266, 0.6985], ["O", 0.3349, 0.6866, 0.965], ["O", 0.8049, 0.0158, 0.7484], ["O", 0.5151, 0.5035, 0.6438], ["O", 0.3438, 0.5189, 0.6986], ["O", 0.4884, 0.1522, 0.9085], ["O", 0.3483, 0.1497, 0.7262], ["O", 0.6224, 0.2003, 0.6995], ["Sc", 0.6291, 0.0137, 0.7707], ["Ge", 0.0193, 0.7985, 0.7997], ["O", 0.9084, 0.2938, 0.818], ["O", 0.662, 0.3334, 0.645], ["Ge", 0.8948, 0.2023, 0.738], ["Ge", 0.0119, 0.8023, 0.8699], ["Ge", 0.8048, 0.8229, 0.6666], ["O", 0.9716, 0.4735, 0.6453], ["O", 0.4922, 0.5127, 0.9651], ["O", 0.0972, 0.0361, 0.7464], ["O", 0.0, 0.996, 0.9609], ["O", 0.4391, 0.8006, 0.885], ["O", 0.337, 0.3892, 0.7488], ["Sc", 0.5196, 0.5448, 0.7225], ["Sc", 0.7418, 0.8044, 0.8205], ["Ge", 0.2495, 0.7637, 0.6706], ["O", 0.1548, 0.317, 0.6442], ["O", 0.8694, 0.7946, 0.7819], ["O", 0.506, 0.3819, 0.696], ["Sc", 0.6797, 0.5043, 0.6714], ["O", 0.7701, 0.2427, 0.7571], ["Ge", 0.596, 0.5569, 0.8857], ["O", 0.6698, 0.8075, 0.9643], ["O", 0.153, 0.8246, 0.9658], ["O", 0.1571, 0.8191, 0.6458], ["O", 0.5965, 0.8349, 0.7953], ["O", 0.7642, 0.9904, 0.8439], ["O", 0.7072, 0.2042, 0.8686], ["Sc", 0.4062, 0.0579, 0.807], ["O", 0.45, 0.0126, 0.7601], ["O", 0.0243, 0.7721, 0.7296], ["O", 0.8213, 0.01, 0.9111], ["Sc", 0.9006, 0.883, 0.7366], ["O", 0.6726, 0.8345, 0.6452], ["O", 0.1254, 0.7356, 0.8583], ["O", 0.6011, 0.4149, 0.8636], ["O", 0.3381, 0.1828, 0.6458], ["O", 0.0283, 0.5232, 0.9622], ["Sc", 0.3143, 0.9074, 0.8768], ["O", 0.8936, 0.954, 0.6949], ["Ge", 0.9511, 0.1096, 0.9371], ["O", 0.3193, 0.9109, 0.6962], ["O", 0.6592, 0.3234, 0.963], ["O", 0.3983, 0.4886, 0.8861], ["Sc", 0.2871, 0.3766, 0.9303], ["Sc", 0.0465, 0.8425, 0.9309], ["Ge", 0.4549, 0.6612, 0.7855], ["O", 0.9542, 0.8331, 0.8347], ["O", 0.4989, 0.0194, 0.9627], ["O", 0.2768, 0.617, 0.7935], ["Sc", 0.5625, 0.2564, 0.7359], ["Sc", 0.6695, 0.882, 0.8857], ["O", 0.1837, 0.3539, 0.9662], ["O", 0.8398, 0.1671, 0.6444], ["O", 0.6163, 0.7114, 0.912], ["O", 0.352, 0.8634, 0.8298], ["Ge", 0.6543, 0.645, 0.945], ["O", 0.0488, 0.6456, 0.8044], ["O", 0.1732, 0.2192, 0.6968], ["O", 0.8277, 0.6851, 0.6451], ["O", 0.8905, 0.7249, 0.8987], ["O", 0.0778, 0.2879, 0.7484], ["O", 0.4173, 0.1081, 0.8527], ["O", 0.7583, 0.4769, 0.8032], ["O", 0.4884, 0.0076, 0.6451], ["Ge", 0.9936, 0.6012, 0.7181], ["O", 0.5497, 0.5755, 0.8013], ["O", 0.8651, 0.1701, 0.9626], ["O", 0.6188, 0.4892, 0.9202], ["O", 0.9736, 0.9812, 0.6435], ["Ge", 0.1864, 0.6453, 0.942], ["O", 0.325, 0.6847, 0.6473], ["Sc", 0.8987, 0.4252, 0.7883], ["Ge", 0.5632, 0.2416, 0.8732], ["Ge", 0.5068, 0.1752, 0.947], ["O", 0.4483, 0.6667, 0.747], ["O", 0.6325, 0.4709, 0.7496], ["Ge", 0.2144, 0.6836, 0.8255], ["O", 0.1837, 0.7626, 0.9156], ["O", 0.2239, 0.5337, 0.9163], ["O", 0.6194, 0.1014, 0.8093], ["O", 0.6614, 0.7044, 0.8586], ["O", 0.827, 0.6781, 0.962], ["O", 0.11, 0.2101, 0.9173], ["O", 0.9122, 0.2406, 0.7002], ["Ge", 0.2144, 0.2163, 0.7346], ["Sc", 0.4438, 0.1133, 0.6749], ["O", 0.1924, 0.9282, 0.7881], ["Sc", 0.3353, 0.3716, 0.67], ["Sc", 0.2272, 0.5079, 0.7336], ["O", 0.1482, 0.9538, 0.89], ["O", 0.7079, 0.6856, 0.6964]]}, "structure_after_r2scan": {"lattice_angstrom": [[9.228, 5.328, 0.0], [-9.228, 5.328, 0.0], [0.0, 0.0, 45.045]], "sites_fractional": [["Si", 0.9929, 0.4929, 0.6099], ["Si", 0.1637, 0.8281, 0.6089], ["Si", 0.995, 0.9951, 0.6069], ["Si", 0.1616, 0.3293, 0.6079], ["Si", 0.3293, 0.6678, 0.61], ["Si", 0.3316, 0.1656, 0.6093], ["Si", 0.5016, 0.4998, 0.6077], ["Si", 0.6652, 0.8327, 0.6084], ["Si", 0.4976, 0.9998, 0.6091], ["Si", 0.664, 0.3319, 0.6077], ["Si", 0.8324, 0.6685, 0.6074], ["Si", 0.8326, 0.1641, 0.6076], ["C", 0.1621, 0.6618, 0.5952], ["C", 0.3297, 0.9978, 0.5952], ["C", 0.1642, 0.1635, 0.5947], ["C", 0.3318, 0.5002, 0.5961], ["C", 0.4978, 0.8321, 0.5956], ["C", 0.4975, 0.3312, 0.5941], ["C", 0.6658, 0.6672, 0.594], ["C", 0.8302, 0.9976, 0.5936], ["C", 0.6656, 0.1656, 0.5947], ["C", 0.8307, 0.5004, 0.5948], ["C", 0.9999, 0.8314, 0.5943], ["C", 0.9979, 0.3314, 0.594], ["Si", 0.1657, 0.6654, 0.553], ["Si", 0.3325, 0.9996, 0.553], ["Si", 0.1663, 0.1658, 0.5526], ["Si", 0.3329, 0.5004, 0.5531], ["Si", 0.4995, 0.833, 0.5531], ["Si", 0.4995, 0.3326, 0.5525], ["Si", 0.6665, 0.6667, 0.5523], ["Si", 0.8325, 0.9997, 0.5522], ["Si", 0.6664, 0.1663, 0.5527], ["Si", 0.833, 0.5003, 0.5527], ["Si", 0.0003, 0.8328, 0.5523], ["Si", 0.9997, 0.3332, 0.5525], ["C", 0.1667, 0.5, 0.5386], ["C", 0.3333, 0.8333, 0.5386], ["C", 0.1667, 1.0, 0.5386], ["C", 0.3333, 0.3333, 0.5386], ["C", 0.5, 0.6667, 0.5386], ["C", 0.5, 0.1667, 0.5386], ["C", 0.6667, 0.5, 0.5386], ["C", 0.8333, 0.8333, 0.5386], ["C", 0.6667, 1.0, 0.5386], ["C", 0.8333, 0.3333, 0.5386], ["C", 0.0, 0.6667, 0.5386], ["C", 0.0, 0.1667, 0.5386], ["Si", 0.1667, 0.5, 0.4966], ["Si", 0.3333, 0.8333, 0.4966], ["Si", 0.1667, 1.0, 0.4966], ["Si", 0.3333, 0.3333, 0.4966], ["Si", 0.5, 0.6667, 0.4966], ["Si", 0.5, 0.1667, 0.4966], ["Si", 0.6667, 0.5, 0.4966], ["Si", 0.8333, 0.8333, 0.4966], ["Si", 0.6667, 1.0, 0.4966], ["Si", 0.8333, 0.3333, 0.4966], ["Si", 0.0, 0.6667, 0.4966], ["Si", 0.0, 0.1667, 0.4966], ["C", 0.1667, 0.6667, 0.4826], ["C", 0.3333, 0.0, 0.4826], ["C", 0.1667, 0.1667, 0.4826], ["C", 0.3333, 0.5, 0.4826], ["C", 0.5, 0.8333, 0.4826], ["C", 0.5, 0.3333, 0.4826], ["C", 0.6667, 0.6667, 0.4826], ["C", 0.8333, 0.0, 0.4826], ["C", 0.6667, 0.1667, 0.4826], ["C", 0.8333, 0.5, 0.4826], ["C", 0.0, 0.8333, 0.4826], ["C", 0.0, 0.3333, 0.4826], ["Si", 0.1667, 0.6667, 0.4407], ["Si", 0.3333, 0.0, 0.4407], ["Si", 0.1667, 0.1667, 0.4407], ["Si", 0.3333, 0.5, 0.4407], ["Si", 0.5, 0.8333, 0.4407], ["Si", 0.5, 0.3333, 0.4407], ["Si", 0.6667, 0.6667, 0.4407], ["Si", 0.8333, 0.0, 0.4407], ["Si", 0.6667, 0.1667, 0.4407], ["Si", 0.8333, 0.5, 0.4407], ["Si", 0.0, 0.8333, 0.4407], ["Si", 0.0, 0.3333, 0.4407], ["C", 1.0, 0.5, 0.4268], ["C", 0.1667, 0.8333, 0.4268], ["C", 0.0, 0.0, 0.4268], ["C", 0.1667, 0.3333, 0.4268], ["C", 0.3333, 0.6667, 0.4268], ["C", 0.3333, 0.1667, 0.4268], ["C", 0.5, 0.5, 0.4268], ["C", 0.6667, 0.8333, 0.4268], ["C", 0.5, 1.0, 0.4268], ["C", 0.6667, 0.3333, 0.4268], ["C", 0.8333, 0.6667, 0.4268], ["C", 0.8333, 0.1667, 0.4268], ["Si", 1.0, 0.5, 0.3848], ["Si", 0.1667, 0.8333, 0.3848], ["Si", 0.0, 0.0, 0.3848], ["Si", 0.1667, 0.3333, 0.3848], ["Si", 0.3333, 0.6667, 0.3848], ["Si", 0.3333, 0.1667, 0.3848], ["Si", 0.5, 0.5, 0.3848], ["Si", 0.6667, 0.8333, 0.3848], ["Si", 0.5, 1.0, 0.3848], ["Si", 0.6667, 0.3333, 0.3848], ["Si", 0.8333, 0.6667, 0.3848], ["Si", 0.8333, 0.1667, 0.3848], ["C", 0.1667, 0.6667, 0.3708], ["C", 0.3333, 0.0, 0.3708], ["C", 0.1667, 0.1667, 0.3708], ["C", 0.3333, 0.5, 0.3708], ["C", 0.5, 0.8333, 0.3708], ["C", 0.5, 0.3333, 0.3708], ["C", 0.6667, 0.6667, 0.3708], ["C", 0.8333, 0.0, 0.3708], ["C", 0.6667, 0.1667, 0.3708], ["C", 0.8333, 0.5, 0.3708], ["C", 0.0, 0.8333, 0.3708], ["C", 0.0, 0.3333, 0.3708], ["H", 0.1667, 0.6667, 0.347], ["H", 0.3333, 0.0, 0.347], ["H", 0.1667, 0.1667, 0.347], ["H", 0.3333, 0.5, 0.347], ["H", 0.5, 0.8333, 0.347], ["H", 0.5, 0.3333, 0.347], ["H", 0.6667, 0.6667, 0.347], ["H", 0.8333, 0.0, 0.347], ["H", 0.6667, 0.1667, 0.347], ["H", 0.8333, 0.5, 0.347], ["H", 0.0, 0.8333, 0.347], ["H", 0.0, 0.3333, 0.347], ["Si", 0.007, 0.5043, 0.999], ["Si", 0.1667, 0.8352, 0.0011], ["Si", 0.9998, 0.9982, 0.9989], ["Si", 0.1705, 0.3384, 0.0011], ["Si", 0.3349, 0.6708, 0.0009], ["Si", 0.3358, 0.1696, 0.9996], ["Si", 0.4978, 0.5013, 0.0019], ["Si", 0.6676, 0.8287, 0.9994], ["Si", 0.5021, 0.0025, 0.9994], ["Si", 0.6694, 0.3335, 0.9999], ["Si", 0.8337, 0.668, 0.9995], ["Si", 0.8411, 0.1673, 0.9986], ["C", 0.1683, 0.6692, 0.0147], ["C", 0.3355, 0.0029, 0.0137], ["C", 0.1674, 0.1665, 0.0128], ["C", 0.3346, 0.504, 0.0153], ["C", 0.5037, 0.8365, 0.0131], ["C", 0.5018, 0.3345, 0.014], ["C", 0.6678, 0.6646, 0.0148], ["C", 0.8344, 0.9987, 0.0131], ["C", 0.6719, 0.1675, 0.013], ["C", 0.8368, 0.5015, 0.0121], ["C", 0.9988, 0.8337, 0.0139], ["C", 0.0018, 0.3358, 0.0136], ["Si", 0.1667, 0.6666, 0.0561], ["Si", 0.3338, 0.0007, 0.0557], ["Si", 0.1666, 0.166, 0.0555], ["Si", 0.3334, 0.5009, 0.0565], ["Si", 0.5009, 0.8342, 0.0555], ["Si", 0.5002, 0.3332, 0.0559], ["Si", 0.6671, 0.6663, 0.0562], ["Si", 0.8334, 0.9996, 0.0553], ["Si", 0.668, 0.1665, 0.0554], ["Si", 0.834, 0.5002, 0.0552], ["Si", 0.9991, 0.8334, 0.0558], ["Si", 0.9999, 0.3339, 0.0556], ["C", 0.1667, 0.5, 0.0698], ["C", 0.3333, 0.8333, 0.0698], ["C", 0.1667, 1.0, 0.0698], ["C", 0.3333, 0.3333, 0.0698], ["C", 0.5, 0.6667, 0.0698], ["C", 0.5, 0.1667, 0.0698], ["C", 0.6667, 0.5, 0.0698], ["C", 0.8333, 0.8333, 0.0698], ["C", 0.6667, 1.0, 0.0698], ["C", 0.8333, 0.3333, 0.0698], ["C", 0.0, 0.6667, 0.0698], ["C", 0.0, 0.1667, 0.0698], ["Si", 0.1667, 0.5, 0.1118], ["Si", 0.3333, 0.8333, 0.1118], ["Si", 0.1667, 1.0, 0.1118], ["Si", 0.3333, 0.3333, 0.1118], ["Si", 0.5, 0.6667, 0.1118], ["Si", 0.5, 0.1667, 0.1118], ["Si", 0.6667, 0.5, 0.1118], ["Si", 0.8333, 0.8333, 0.1118], ["Si", 0.6667, 1.0, 0.1118], ["Si", 0.8333, 0.3333, 0.1118], ["Si", 0.0, 0.6667, 0.1118], ["Si", 0.0, 0.1667, 0.1118], ["C", 0.1667, 0.6667, 0.1258], ["C", 0.3333, 0.0, 0.1258], ["C", 0.1667, 0.1667, 0.1258], ["C", 0.3333, 0.5, 0.1258], ["C", 0.5, 0.8333, 0.1258], ["C", 0.5, 0.3333, 0.1258], ["C", 0.6667, 0.6667, 0.1258], ["C", 0.8333, 0.0, 0.1258], ["C", 0.6667, 0.1667, 0.1258], ["C", 0.8333, 0.5, 0.1258], ["C", 0.0, 0.8333, 0.1258], ["C", 0.0, 0.3333, 0.1258], ["Si", 0.1667, 0.6667, 0.1677], ["Si", 0.3333, 0.0, 0.1677], ["Si", 0.1667, 0.1667, 0.1677], ["Si", 0.3333, 0.5, 0.1677], ["Si", 0.5, 0.8333, 0.1677], ["Si", 0.5, 0.3333, 0.1677], ["Si", 0.6667, 0.6667, 0.1677], ["Si", 0.8333, 0.0, 0.1677], ["Si", 0.6667, 0.1667, 0.1677], ["Si", 0.8333, 0.5, 0.1677], ["Si", 0.0, 0.8333, 0.1677], ["Si", 0.0, 0.3333, 0.1677], ["C", 1.0, 0.5, 0.1815], ["C", 0.1667, 0.8333, 0.1815], ["C", 0.0, 0.0, 0.1815], ["C", 0.1667, 0.3333, 0.1815], ["C", 0.3333, 0.6667, 0.1815], ["C", 0.3333, 0.1667, 0.1815], ["C", 0.5, 0.5, 0.1815], ["C", 0.6667, 0.8333, 0.1815], ["C", 0.5, 1.0, 0.1815], ["C", 0.6667, 0.3333, 0.1815], ["C", 0.8333, 0.6667, 0.1815], ["C", 0.8333, 0.1667, 0.1815], ["Si", 1.0, 0.5, 0.2236], ["Si", 0.1667, 0.8333, 0.2236], ["Si", 0.0, 0.0, 0.2236], ["Si", 0.1667, 0.3333, 0.2236], ["Si", 0.3333, 0.6667, 0.2236], ["Si", 0.3333, 0.1667, 0.2236], ["Si", 0.5, 0.5, 0.2236], ["Si", 0.6667, 0.8333, 0.2236], ["Si", 0.5, 1.0, 0.2236], ["Si", 0.6667, 0.3333, 0.2236], ["Si", 0.8333, 0.6667, 0.2236], ["Si", 0.8333, 0.1667, 0.2236], ["C", 0.1667, 0.6667, 0.2376], ["C", 0.3333, 0.0, 0.2376], ["C", 0.1667, 0.1667, 0.2376], ["C", 0.3333, 0.5, 0.2376], ["C", 0.5, 0.8333, 0.2376], ["C", 0.5, 0.3333, 0.2376], ["C", 0.6667, 0.6667, 0.2376], ["C", 0.8333, 0.0, 0.2376], ["C", 0.6667, 0.1667, 0.2376], ["C", 0.8333, 0.5, 0.2376], ["C", 0.0, 0.8333, 0.2376], ["C", 0.0, 0.3333, 0.2376], ["H", 0.1667, 0.6667, 0.2613], ["H", 0.3333, 0.0, 0.2613], ["H", 0.1667, 0.1667, 0.2613], ["H", 0.3333, 0.5, 0.2613], ["H", 0.5, 0.8333, 0.2613], ["H", 0.5, 0.3333, 0.2613], ["H", 0.6667, 0.6667, 0.2613], ["H", 0.8333, 0.0, 0.2613], ["H", 0.6667, 0.1667, 0.2613], ["H", 0.8333, 0.5, 0.2613], ["H", 0.0, 0.8333, 0.2613], ["H", 0.0, 0.3333, 0.2613], ["O", 0.3539, 0.1831, 0.9618], ["O", 0.2274, 0.544, 0.8502], ["O", 0.4731, 0.2421, 0.7855], ["Ge", 0.5897, 0.4286, 0.7876], ["Sc", 0.812, 0.3042, 0.6708], ["Sc", 0.2458, 0.9316, 0.7402], ["O", 0.8286, 0.4791, 0.6992], ["O", 0.0209, 0.4966, 0.7478], ["Ge", 0.3268, 0.5917, 0.883], ["Ge", 0.7565, 0.1374, 0.8355], ["Sc", 0.9966, 0.1446, 0.6706], ["O", 0.1413, 0.6092, 0.6974], ["O", 0.3335, 0.6817, 0.9646], ["O", 0.8014, 0.0008, 0.7478], ["O", 0.5138, 0.4981, 0.644], ["O", 0.3407, 0.5098, 0.6988], ["O", 0.4867, 0.148, 0.9091], ["O", 0.3503, 0.136, 0.725], ["O", 0.6171, 0.1907, 0.698], ["Sc", 0.6227, 0.9975, 0.7703], ["Ge", 0.0162, 0.7843, 0.7997], ["O", 0.9032, 0.2797, 0.8182], ["O", 0.6654, 0.3342, 0.6445], ["Ge", 0.8908, 0.1876, 0.7377], ["Ge", 0.0044, 0.778, 0.8701], ["Ge", 0.8055, 0.8196, 0.6661], ["O", 0.9698, 0.4703, 0.6453], ["O", 0.4907, 0.5084, 0.9653], ["O", 0.0982, 0.0232, 0.7456], ["O", 0.9955, 0.9897, 0.9613], ["O", 0.4352, 0.7841, 0.8846], ["O", 0.3353, 0.3749, 0.7479], ["Sc", 0.5194, 0.5456, 0.722], ["Sc", 0.7413, 0.7924, 0.821], ["Ge", 0.2394, 0.7477, 0.6702], ["O", 0.1556, 0.3134, 0.6443], ["O", 0.8687, 0.784, 0.7818], ["O", 0.5089, 0.3785, 0.6968], ["Sc", 0.6798, 0.5007, 0.6707], ["O", 0.7682, 0.2292, 0.7568], ["Ge", 0.6002, 0.5468, 0.8861], ["O", 0.6672, 0.802, 0.964], ["O", 0.1551, 0.8338, 0.9657], ["O", 0.1564, 0.8152, 0.6457], ["O", 0.5959, 0.8193, 0.7951], ["O", 0.7625, 0.9765, 0.8438], ["O", 0.6994, 0.1828, 0.8689], ["Sc", 0.4019, 0.0408, 0.8066], ["O", 0.4336, 0.9752, 0.7621], ["O", 0.0218, 0.7578, 0.7301], ["O", 0.8209, 0.003, 0.9112], ["Sc", 0.9002, 0.8716, 0.7366], ["O", 0.673, 0.832, 0.6451], ["O", 0.1179, 0.7107, 0.8588], ["O", 0.6045, 0.4032, 0.8643], ["O", 0.3388, 0.1777, 0.6459], ["O", 0.0251, 0.519, 0.9622], ["Sc", 0.3082, 0.8894, 0.8766], ["O", 0.8961, 0.9472, 0.6948], ["Ge", 0.9496, 0.1026, 0.9375], ["O", 0.3141, 0.8926, 0.6963], ["O", 0.6602, 0.3221, 0.9632], ["O", 0.4017, 0.4762, 0.8863], ["Sc", 0.2903, 0.36, 0.9313], ["Sc", 0.0391, 0.8238, 0.9315], ["Ge", 0.4506, 0.646, 0.7866], ["O", 0.9506, 0.814, 0.835], ["O", 0.4992, 0.0187, 0.9627], ["O", 0.2729, 0.6019, 0.7943], ["Sc", 0.5659, 0.2702, 0.7319], ["Sc", 0.6691, 0.8735, 0.8859], ["O", 0.1826, 0.3504, 0.9658], ["O", 0.841, 0.1636, 0.6441], ["O", 0.6215, 0.7039, 0.9116], ["O", 0.3431, 0.8479, 0.8303], ["Ge", 0.6525, 0.6391, 0.9456], ["O", 0.045, 0.6311, 0.8041], ["O", 0.1749, 0.2083, 0.696], ["O", 0.8283, 0.6815, 0.6451], ["O", 0.8808, 0.7003, 0.8981], ["O", 0.074, 0.2712, 0.7478], ["O", 0.4149, 0.0939, 0.8528], ["O", 0.7541, 0.4622, 0.8021], ["O", 0.4905, 0.0036, 0.6449], ["Ge", 0.989, 0.5868, 0.7186], ["O", 0.5396, 0.5552, 0.8022], ["O", 0.8644, 0.1669, 0.9623], ["O", 0.615, 0.4791, 0.9212], ["O", 0.9731, 0.9776, 0.6433], ["Ge", 0.1842, 0.6246, 0.9413], ["O", 0.3229, 0.6777, 0.647], ["Sc", 0.8943, 0.4096, 0.7882], ["Ge", 0.5604, 0.2277, 0.8734], ["Ge", 0.508, 0.1749, 0.9474], ["O", 0.4404, 0.6518, 0.748], ["O", 0.6336, 0.4773, 0.7496], ["Ge", 0.2076, 0.666, 0.8261], ["O", 0.1763, 0.7434, 0.9162], ["O", 0.2234, 0.5164, 0.9161], ["O", 0.6157, 0.0841, 0.8091], ["O", 0.6597, 0.6916, 0.8584], ["O", 0.8263, 0.6734, 0.962], ["O", 0.1106, 0.1981, 0.9178], ["O", 0.9077, 0.2298, 0.7], ["Ge", 0.2149, 0.2024, 0.7337], ["Sc", 0.4325, 0.094, 0.675], ["O", 0.1873, 0.9171, 0.7885], ["Sc", 0.3346, 0.3644, 0.6696], ["Sc", 0.2227, 0.4904, 0.7344], ["O", 0.1405, 0.931, 0.8895], ["O", 0.7052, 0.681, 0.6957]]}, "definitions": "The barrier for holes is the channel's valence edge less the insulator's, and that for electrons is the insulator's conduction edge less the channel's. By our own rule, the glass's valence edge passes over one filled level for every 20 anions, which in oxides usually puts it 0.2 to 0.7 eV under the highest, and with nitrogen can put it further. Its conduction edge passes over up to as many empty levels that are spread over fewer than ten atoms.", "run_times": ["r²SCAN and HSE06 on the channel's crystal (8 atoms): 8 s on 16 vCPUs (Intel Xeon).", "melt, quench and vibrations of the glass with PET-MAD, 6 runs (110 atoms): 2,510 to 2,590 s each on 4 vCPUs (AMD EPYC).", "r²SCAN relaxation of the glass in the DFT code, 6 runs (110 atoms): 174 to 908 s each on 16 vCPUs (AMD EPYC, Intel Xeon).", "levels of the glass in the DFT code, once with HSE06 and twice with dielectric-dependent PBE0, 6 runs (110 atoms): 329 to 1,428 s each on 16 vCPUs (AMD EPYC).", "melt and quench of the insulator on the channel with PET-MAD, 10 runs (279 atoms): 670 to 2,472 s each on 16 vCPUs (AMD EPYC, Intel Xeon).", "r²SCAN relaxation of the stack in the DFT code, 10 runs (375 atoms): 186 to 394 s each on 16 vCPUs (AMD EPYC, Intel Xeon)."]}